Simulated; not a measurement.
{"step": "Rh(MeCp)(chd)* → Rh(MeCp)* + chd*", "abbreviations": {"MeCp": "methylcyclopentadienyl, C6H7", "chd": "1,3-cyclohexadiene, C6H8"}, "face": "Rh(100)", "about": "Part of a network of reactions for the thermal atomic layer deposition of Rh on itself. The slab was cut from the crystal at rev-vdW-DF2's lattice (a = 3.811 Å), and is 7.6 Å thick, with its lowest 60% of atoms held. In rev-vdW-DF2 its surface energy is 14% above that of the lowest face that was tried, (111). In rev-vdW-DF2's tests of this slab with Cl, CO and an adatom, a finer k-mesh than the energies' moved an energy of adsorption by up to 0.01 eV (0.6%), a wider cell (where the site was the same) by 0.007 eV (0.4%), and more held layers by 0.02 eV (1.1%), where the percentages are of those energies' mean size.", "method": "Plane-wave PAW DFT in our DFT code. rev-vdW-DF2 made the structures and vibrations, from starts that learned potentials proposed, and r²SCAN+rVV10, optB88-vdW and RPBE are single points on those structures. optB88-vdW is close kin to rev-vdW-DF2, so their agreement shows little, and RPBE has no dispersion, so it binds large fragments too weakly. A star marks what is adsorbed. Each fragment is alone in its cell on a clean face, where a film that grows is crowded and rough. Energies are electronic, with no zero-point energy unless they say so. The slab is Rh125, with its lowest 75 atoms held, in a cell of 1.82 nm² by 27.5 Å, with a dipole correction. Its k-mesh is 2×2 shifted for structures and 3×3 shifted for energies, which are extrapolated from a Gaussian smearing of 0.2 eV. Each energy had a search for lower electronic states. rev-vdW-DF2's also tested for a magnet, and the other methods have spin only where it found one. Wavenumbers are with the slab held still, so by the reduced mass the stretch of a bond to one of its atoms is too low, by up to about half where that atom is much the lighter. Reactants and products are each at their lowest found, and apart, from runs that aren't among those timed here. For a metal complex that any cycle doses, a whole silane, H2, O2, O3 and N2O, that is only among the forms in which it lands from the gas. Free molecules and solids were relaxed in rev-vdW-DF2 too, in cells and meshes of their own, and each method has one cutoff for them and the slab. Atoms count as bonded within 1.22 times the sum of their covalent radii plus 0.1 Å, and hollows of different stacking aren't told apart.", "search": "The learned potential PET-MAD began 64 scans, and refined the lowest. Another learned potential climbed from 32 copies of the lowest tops. DFT tried 3 of the lowest paths, and a lower one may exist. Moves between sites and conformers are taken to be faster than the step. One calculator jumped between all these structures, which is the likely cause of any warning on its trajectory's energy.", "known_errors": ["Against 15 barriers of small molecules on Ru, Rh, Ir and NiAl, derived from measurements (three are those of functionals that match molecular beams, one of them RPBE), the mean absolute error was 0.41 eV (46% of the mean size) in rev-vdW-DF2, 0.50 (55%) in r²SCAN+rVV10, 0.35 (39%) in optB88-vdW and 0.16 (18%) in RPBE. On average rev-vdW-DF2 put the 7 from the gas 0.56 eV (77%) too low, the 5 splittings on the surface 0.29 eV (31%) too low and the 3 recombinations 0.28 eV (22%) too high. In rev-vdW-DF2, 29 differences between them of over 0.2 eV (0.87 on average) were 58% off, and 86% had the right sign. So rev-vdW-DF2 missed our pass mark (0.2 eV and 25%, with differences under 50% off and 85% right in sign). RPBE met it. Trends between faces are barely tested. No measured case had a halogen, a precursor or a large ligand, or was on Mo or a silicide.", "In all 26 whole reactions that were checked against tabulated enthalpies (of metal halides, carbonyls and RuO₄), all four methods put the way from the gaseous precursor to the film too far uphill, by a mean 1.6 to 1.9 eV a molecule (47% to 57% of the mean size). Their spread doesn't show this error, and how it's shared among the steps is unknown.", "A random 162 steps were searched again on PET-MAD alone, about three times as hard and from another seed. In rev-vdW-DF2 its top was over 0.1 eV lower (about 14% of a typical barrier) in 24, and that much higher in 11. Only 10 of the lower ones were converged saddles that lead to the products, and those were at most 0.5 eV lower.", "As a test of the program alone, VASP made r²SCAN+rVV10 single points on the same structures for 1099 steps of smaller fragments without spin. Its barriers differed from our DFT code's by a mean 0.004 eV (0.6% of their mean size), and by at most 0.03."], "outcome": "On the lowest proposed path DFT couldn't converge this step's saddle, so the barrier is only an estimate, which may be too high or too low. The top is no stationary point: DFT relaxed it with its reacting coordinates held where PET-MAD's path was highest, and with springs on any other bond within the adsorbate that was about to part. Its distances from the slab were held too, as a first relaxation slid away from that point or was otherwise unsound. ", "reaction_energy_eV": {"rev-vdW-DF2": -2.88, "r²SCAN+rVV10": -3.21, "optB88-vdW": -2.82, "RPBE": -1.64, "range": "1.57 eV, 60% of their mean size (0.39 eV without RPBE)", "signs": "agree"}, "in_rev-vdW-DF2": {"apart": {"Rh(MeCp)(chd)*": "C to 1 Rh (×5)", "Rh(MeCp)*": "Rh to 4 Rh; C to 1 Rh (×5)", "chd*": "C to 1 Rh (×4); H to 1 Rh"}, "at_the_top": {"bonds_to_the_slab_Å": {"C6–Rh(s)": [2.1], "C7–Rh(s)": [2.11], "C9–Rh(s)": [2.19, 2.52], "C11–Rh(s)": [2.22, 2.44], "C13–Rh(s)": [2.13]}, "own_bonds_Å": {"C2–C6": 1.51, "C6–C7": 1.48, "Rh1–C9": 2.23, "C7–C9": 1.47, "Rh1–C11": 2.29, "C9–C11": 1.48, "C6–C13": 1.48, "C11–C13": 1.47, "Rh1–C15": 2.12, "Rh1–C17": 2.16, "C15–C17": 1.44, "Rh1–C19": 2.2, "C17–C19": 1.41, "C19–C21": 1.5, "C21–C24": 1.53, "Rh1–C27": 2.12, "C15–C27": 1.43, "C24–C27": 1.5}, "bader_charge_e": 0.04, "bader_charges_e": {"Rh1": 0.38, "C2": 0.03, "C6": -0.06, "C7": -0.09, "C9": -0.26, "C11": -0.24, "C13": -0.1, "C15": -0.08, "C17": -0.07, "C19": -0.05, "C21": 0.03, "C24": 0.02, "C27": -0.04}, "work_function_eV": {"clean": 5.37, "with_it": 4.01}, "d_band_centre_of_the_bonded_atoms_when_clean_eV": -1.69, "largest_move_of_a_slab_atom_Å": 0.21, "wavenumbers_cm-1": "23i 7i 39 44 57 80 87 100 150 151 195 231 233 286 305 354 373 383 392 420 498 512 547 563 582 601 625 665 734 741 778 801 805 812 840 850 871 879 893 910 930 967 973 983 992 999 1000 1053 1096 1108 1122 1142 1160 1190 1214 1228 1236 1248 1285 1314 1320 1328 1346 1374 1386 1408 1417 1417 1462 2561 2699 2763 2856 2881 2915 2927 2959 2993 3011 3022 3031 3048 3073 3093"}}, "notes": ["Rh(MeCp)(chd)* is taken as it lands from the gas, with no full bond from its Rh to the slab. A form with one may be much lower, and may be the one in which it lands on another face.", "Whatever has over nine atoms other than H is in a wider cell than the rest. Each energy is taken against its own cell's clean slab.", "In RPBE the reactant lies above the free molecule at this structure, so that method's rates here mean little."], "notes_on_the_results": {"doubts": ["Rh(MeCp)* has a ligand that touches its Rh only by another atom than the usual C, which is 3.08 Å away.", "Rh(MeCp)* has a ring that lies on the slab, and holds its Rh by only one carbon, so it's well on the way to splitting."]}, "run_times": ["a search for a fragment's poses with the learned potential PET-MAD (153 atoms): 1,445 s on 16 vCPUs (Intel Xeon).", "a search for a step's saddles with the learned potential PET-MAD (153 atoms): 7,133 s on 16 vCPUs (AMD EPYC).", "rev-vdW-DF2 search for a saddle and its ends in our DFT code, with the learned potential PET-MAD choosing the steps (153 atoms): 17,485 s on 16 vCPUs (AMD EPYC).", "rev-vdW-DF2 relaxation of a slab in our DFT code (125 atoms): 209 s on 16 vCPUs (Intel Xeon).", "a run of our DFT code that needed more memory, 2 runs (125 to 153 atoms): 383 to 1,071 s each on 16 vCPUs (AMD EPYC, Intel Xeon).", "rev-vdW-DF2 single point on a slab in our DFT code, with a search for lower electronic states, 2 runs (125 to 153 atoms): 573 to 957 s each on 32 vCPUs (AMD EPYC, Intel Xeon).", "r²SCAN+rVV10 single point on a slab in our DFT code, with a search for lower electronic states, 2 runs (125 to 153 atoms): 481 to 551 s each on 16 vCPUs (AMD EPYC, Intel Xeon).", "optB88-vdW single point on a slab in our DFT code, with a search for lower electronic states, 2 runs (125 to 153 atoms): 210 to 224 s each on 16 vCPUs (AMD EPYC).", "RPBE single point on a slab in our DFT code, with a search for lower electronic states, 2 runs (125 to 153 atoms): 101 to 149 s each on 16 vCPUs (AMD EPYC).", "rev-vdW-DF2 single point on a slab in our DFT code, with a search for lower electronic states (125 atoms): 273 s on 16 vCPUs (Intel Xeon).", "searches for saddles and their ends with a learned potential, and not DFT (153 atoms): 27 s on one shared H100.", "rev-vdW-DF2 relaxation of a held top in our DFT code, with the learned potential PET-MAD choosing the steps (153 atoms): 199 s on 16 vCPUs (AMD EPYC).", "rev-vdW-DF2 force constants of an adsorbate by finite differences in our DFT code, 5 runs (153 atoms): 1,521 to 2,645 s each on 16 vCPUs (AMD EPYC, Intel Xeon)."]}